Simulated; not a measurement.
{"formula": "Rh2SbO6", "space_group": "P4_2/mnm", "property": "band gap", "method": {"name": "HSE06, without phonons or spin–orbit coupling", "program": "The DFT code, with its own PAW data", "known_error": "We have no test on such magnets, and in our tests on 44 magnetic insulators of 3d metals HSE06 missed the measured gap by 0.7 eV on average."}, "notes": ["In our tests on eight semiconductors of Ru or Ir, HSE06's gaps were 0.3 eV wider than measured on average, and r²SCAN's were the nearer in six.", "HSE06 with spin–orbit coupling isn't set up here for magnets.", "Spin–orbit coupling, which is left out, may change this gap.", "An atomic sphere holds only a third to three quarters of a 4d or 5d ion's spin.", "The remaining notes are on the crystal's structure and ground state.", "Without a U, r²SCAN can turn an insulating oxide or halide with moments into a metal.", "r²SCAN can give a metal moments that are too large, or that the real one lacks, and can choose the wrong order."], "caution": "Some of these results are doubtful; see the notes after them.", "values": {"band_gap_eV": 0.7, "gap_type": null, "least_direct_gap_eV": null, "band_gap_with_spin_orbit_eV": null, "sizes_of_the_largest_moments_within_atomic_spheres_μB": {"Rh": 0.5}}, "structure": {"cell": {"a": 4.571, "c": 9.368}, "sites": [["Rh", "4e", 0, 0, 0.3322], ["Sb", "2a", 0, 0, 0], ["O", "4f", 0.3071, 0.3071, 0], ["O", "8j", 0.3063, 0.3063, 0.3341]], "relaxed_in": "r²SCAN", "starting_structure": "a calculated one from the Alexandria database"}, "ground_state": {"method": "r²SCAN", "program": "dft", "energy_above_hull_meV_per_atom": 6, "band_gap_eV": 0.0, "band_gap_with_spin_orbit_eV": 0.0, "magnetic_order": "ferromagnetic"}, "notes_on_the_results": {"notes": ["By itself the majority spin has a gap of 2.19 eV, and the minority spin one of 0.70.", "The band edges were sought over the whole zone, but the least direct gap wasn't.", "HSE06's state is the lowest that the DFT code found in a search among other orbitals, spin states and valences, in the ground state's cell and magnetic order.", "It lies 4.5 meV per atom below the state that HSE06 reaches without a search, which over the whole zone has no gap, or one under 0.05 eV.", "Atoms of Rh whose moments are alike in size in r²SCAN, at about 0.26 μB, have from 0.11 to 0.50 μB in it.", "Its electrons have less symmetry than the structure, which wasn't relaxed in that state.", "A distortion would probably widen the gap.", "The search can miss a lower state, and doesn't try orders of the charges or orbitals that need a larger cell.", "The gap is from a k-mesh of 72 points, and changes by under 1% on one of 192.", "HSE06 can hold up moments and open a false gap in a compound of a 4d or 5d metal that is really a metal, as many ruthenates and molybdates are.", "The structure was relaxed as a metal's, since r²SCAN leaves it no gap."]}, "run_times": {"this_property": ["HSE06 single point (18 atoms, 72 k-points, spin-polarised): 98 s on 16 vCPUs (Intel Xeon).", "HSE06 search for a lower state of the electrons (18 atoms, 72 k-points, spin-polarised): 19 min on 16 vCPUs (Intel Xeon).", "HSE06 single point with a search for the band edges (18 atoms, 72 k-points, spin-polarised): 2.7 min on 16 vCPUs (Intel Xeon).", "HSE06 single point with a search for the band edges, on a denser k-mesh (18 atoms, 192 k-points, spin-polarised): 7.0 min on 16 vCPUs (Intel Xeon).", "HSE06 single point, repeated for the band edges of the state without a search (18 atoms, 72 k-points, spin-polarised): 36 s on 16 vCPUs (Intel Xeon).", "HSE06 single point for the band edges of the state without a search (18 atoms, 72 k-points, spin-polarised): 36 s on 16 vCPUs (Intel Xeon).", "Together these used 8.4 vCPU-hours."]}}